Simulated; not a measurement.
{"formula": "Th6RuTe2", "space_group": "P-62m", "property": "plasma frequency and Fermi velocity", "method": {"name": "r²SCAN+rVV10", "program": "The DFT code and BoltzTraP2 26.3.1", "known_error": "In our tests on 28 metals, its plasma frequencies missed the measured ones by 13% in the median and were mostly too high, most of all in the magnets Fe and FeSn, at 1.7 and 2.6 times the measured."}, "notes": ["BoltzTraP2 interpolated the bands from 486 irreducible k-points. The sums over the Fermi surface are at 300 K, without spin–orbit coupling. The plasma frequency is Drude's, unscreened. All electrons are taken to have one mean free path λ, which isn't calculated. Correlations that make electrons heavier are left out."], "structure": {"cell": {"a": 8.743, "c": 3.871}, "sites": [["Th", "3f", 0.4174, 0, 0], ["Th", "3g", 0.7576, 0, 0.5], ["Ru", "1a", 0, 0, 0], ["Te", "2d", "1/3", "2/3", 0.5]], "relaxed_in": "r²SCAN+rVV10", "starting_structure": "a calculated one from the Alexandria database"}, "values": {"plasma_frequency_eV": 3.36, "rms_fermi_velocity_1e5_m_per_s": 3.55, "resistivity_times_mean_free_path_1e-16_ohm_m2": 16.6, "lowest_plasma_frequency_eV": 2.74, "highest_plasma_frequency_eV": 4.34, "resistivity_times_mean_free_path_along_best_axis_1e-16_ohm_m2": 10.8, "resistivity_times_mean_free_path_along_worst_axis_1e-16_ohm_m2": 22.8}, "ground_state": {"method": "r²SCAN+rVV10", "program": "dft", "energy_above_hull_meV_per_atom": 12, "magnetic_order": "none"}, "notes_on_the_results": {"notes": ["The plasma frequency is 2.74 eV in the ab plane and 4.34 along c, with a root mean square of 3.36. On their own k-mesh, these sums have 0.98 states per eV and atom at the Fermi level.", "The resistivity times λ is 22.8 × 10⁻¹⁶ Ω m² in the ab plane and 10.8 along c, with a harmonic mean of 16.6."]}, "run_times": {"this_property": ["r²SCAN+rVV10 single point with band energies, 7 runs (9 atoms, 250 k-points): from 7 s (bands at 42 k-points) to 23 s (bands at 486 k-points) on 16 vCPUs (AMD EPYC), summing to 1.9 min.", "BoltzTraP2, band interpolation and Boltzmann transport, 4 runs (9 atoms, 7 bands): from 3 s (42 irreducible k-points) to 6 s (486 irreducible k-points) on 4 vCPUs (Intel Xeon), summing to 16 s.", "Together these used 31 vCPU-minutes."]}}